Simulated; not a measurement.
{"material": "amorphous SiO₂/largely crystalline HfO₂ with an oxide layer of 75% P and 25% Ga", "family": "dipole layers between amorphous silica and largely crystalline hafnia", "design": {"dopant": "P", "codopant": "Ga", "share": 25}, "added_cations_1e14_per_cm2": {"Ga": 1.81, "P": 5.44}, "method": "Learned potentials made this structure. NEP89 quenched the two films, and PET-MAD relaxed them, and then, with every mass set to 25 u, melted the middle of the stack at 5000 K, held it at 3200 K for 4.5 ps, cooled it to 1400 K in 9 ps and then to 100 K, and relaxed it. r²SCAN at 500 eV (PAW, Γ point, dipole correction) then relaxed it for up to 12 steps, towards 0.12 eV/Å. Atoms tagged 0 stayed where the potentials put them, and those tagged 2 moved as one body. The undoped stacks' and crystalline oxides' values were calculated beforehand in the DFT code, with the same PAW files. A threshold shift is the vacuum step of a blank, which is the same stack with a layer of HfO₂, less this stack's. In trials with P alone, no chain of bonds joined the silica to the hafnia in 3 of 16 cells. The shift of such a cell is that of two separate faces with the oxide between them, and not of a bonded gate stack.", "check_against_measurements": "This method missed its check: for six elements, differences between mean shifts were 0.32 V off, where 0.25 was allowed and predicting no change gives 0.44. That supports a large change's direction, and not its size. The other quantities are unchecked. No measured shift was compared for Ga. No measured shift was compared for P.", "limits": "There is no silicon channel, gate metal or fixed charge, and the layer was put at the interface by hand. The potentials have no explicit long-range electrostatics. PET-MAD's energies favour large dipoles more than r²SCAN's do, so it probably exaggerates differences between layers. The slab's free faces can set its gap. The melt's height is fixed by an assumed volume for each oxide, which the added thickness mostly repeats.", "note": "This is one small glass. Its step scatters from glass to glass by 0.6 to 1.2 V, depending on the layer, so only the mean of many is a prediction. A state's shares are as the DFT code divides it among the atoms, and another division would give other shares.", "zero_of_the_shifts": "The blank only adds HfO₂ to HfO₂, which should shift nothing, yet its vacuum step lies 0.26 ± 0.05 V from that of the stack with no layer, for an unknown cause. So the zero of these shifts is unsure by about that much, and those from the blank were mostly more negative than the measured ones.", "threshold_shift_of_all_cells_V": {"mean": -0.287, "standard_error": 0.1, "cells": 124, "mean_from_the_stack_with_no_layer": -0.021}, "r2SCAN": {"vacuum_step_hafnia_less_silica_eV": -0.561, "slab_gap_eV": 4.108, "highest_filled_state_shares": {"O": 0.94, "Si": 0.0, "Hf": 0.01, "P": 0.04, "Ga": 0.0}, "lowest_empty_state_shares": {"O": 0.63, "Si": 0.21, "Hf": 0.01, "P": 0.0, "Ga": 0.15}, "threshold_shift_V": -0.998, "largest_force_left_eV_per_angstrom": 0.116, "dopants": {"Ga": {"effective_coordination_number": 3.42, "oxygen_bond_angstrom": 1.802, "share_of_its_oxygens_on_Si": 0.86, "share_of_its_oxygens_on_Hf": 0.43}, "P": {"effective_coordination_number": 3.83, "oxygen_bond_angstrom": 1.53, "share_of_its_oxygens_on_Si": 0.09, "share_of_its_oxygens_on_Hf": 0.73}}, "Si_O_Si_bridges": 43, "oxygens_on_one_Si": 10, "O_O_bonds": 0}, "structure_from_the_learned_potentials": {"cell_angstrom": [10.5, 10.5, 30.0], "elements": "O O Si O O O O Si Si O O Si O O O Si O O Si Si Si O O Si O O O Si O O Si Si O O O O O Si Si O O O Si Si O O Si O O Si O O O O O O O O O Si O Si Si O O O O Si Si O O Si O Hf O Hf O Hf Hf O O Hf Hf O O O O Hf O O O O O O O Hf O Hf O Hf O Hf O O Hf O O Hf O O O Hf O Hf O O O O O Hf O O O Hf O O O O Hf Hf O Hf Hf Hf O O O Hf O O O O O Hf O O O O P Ga O O Ga O O O P O O P O O O O O P P O P O", "tags": "01110100010100111001001000001100110001001010111011101010000110101111011111221112112122221122211211111212211122222222111112111212122112122221122211111111111111111111111111", "positions_angstrom": [[2.293, 9.936, 7.278], [7.8, 0.405, 10.18], [5.834, 7.788, 13.442], [3.018, 5.375, 10.937], [10.026, 10.475, 7.484], [8.149, 7.867, 16.592], [7.614, 9.796, 6.175], [3.198, 8.731, 6.684], [0.568, 2.601, 8.752], [4.439, 1.887, 12.722], [9.346, 1.275, 5.387], [3.898, 1.422, 11.254], [1.461, 1.271, 8.759], [9.196, 4.045, 5.518], [6.582, 3.552, 12.788], [6.776, 5.81, 9.809], [6.852, 6.898, 14.318], [6.15, 9.936, 8.33], [1.002, 10.329, 8.178], [7.906, 3.822, 11.883], [3.392, 6.002, 7.56], [3.493, 7.612, 7.837], [8.946, 4.787, 12.623], [0.441, 7.893, 5.884], [5.853, 1.203, 6.369], [0.282, 7.858, 7.525], [1.754, 5.787, 7.627], [6.083, 5.442, 6.826], [7.786, 7.048, 9.957], [5.069, 0.486, 10.596], [0.398, 6.431, 8.336], [9.341, 2.633, 6.307], [7.522, 4.441, 10.381], [3.662, 2.798, 10.396], [2.081, 8.043, 5.612], [0.166, 2.857, 7.21], [4.703, 9.292, 6.202], [2.994, 4.164, 9.818], [6.062, 10.117, 6.714], [10.09, 9.16, 5.303], [4.242, 4.498, 12.967], [6.029, 2.026, 8.83], [4.312, 5.703, 11.898], [9.2, 10.286, 6.078], [1.042, 9.479, 9.566], [1.447, 3.792, 9.428], [1.222, 10.104, 11.065], [9.614, 5.577, 7.74], [10.309, 0.397, 11.328], [5.126, 3.218, 13.373], [9.719, 2.278, 9.572], [6.267, 6.156, 8.269], [4.52, 7.018, 12.844], [4.55, 5.86, 6.359], [2.522, 0.538, 11.361], [10.116, 6.56, 5.372], [7.469, 5.895, 6.053], [5.995, 3.833, 6.83], [8.076, 2.392, 7.287], [6.28, 0.568, 9.518], [6.575, 8.638, 12.299], [9.087, 5.544, 6.163], [9.101, 1.312, 10.713], [3.85, 4.76, 8.53], [1.433, 8.653, 11.878], [9.591, 8.144, 11.798], [5.517, 5.863, 10.832], [0.44, 7.341, 11.436], [6.465, 2.39, 7.312], [8.528, 2.324, 11.806], [0.481, 6.666, 9.947], [8.105, 6.806, 15.4], [6.353, 9.681, 20.991], [6.445, 3.608, 19.297], [4.586, 0.602, 22.688], [8.078, 1.863, 24.267], [0.712, 3.806, 18.13], [0.881, 10.375, 20.323], [3.105, 0.561, 17.693], [6.324, 3.014, 24.696], [4.627, 3.08, 19.733], [9.564, 7.92, 18.067], [9.824, 4.449, 23.164], [8.694, 2.328, 17.404], [4.585, 5.851, 22.682], [9.83, 0.573, 24.641], [1.074, 0.607, 22.683], [4.58, 7.111, 24.264], [4.07, 10.269, 16.075], [0.363, 9.257, 18.861], [9.833, 8.264, 24.694], [8.081, 8.579, 22.881], [4.582, 8.578, 22.875], [3.476, 4.464, 16.226], [8.284, 7.427, 19.481], [4.578, 1.864, 24.267], [6.664, 4.809, 20.886], [4.572, 9.032, 20.314], [2.461, 2.7, 21.242], [8.473, 5.782, 20.511], [4.824, 7.596, 18.878], [1.075, 1.864, 24.266], [10.349, 6.158, 17.526], [1.074, 3.331, 22.874], [1.077, 7.114, 24.261], [2.906, 9.988, 21.068], [1.92, 5.013, 20.542], [0.909, 8.014, 14.28], [6.334, 0.573, 24.638], [4.577, 3.325, 22.872], [2.827, 5.822, 24.626], [9.83, 9.701, 23.167], [8.073, 5.857, 22.684], [2.826, 4.444, 23.162], [8.075, 3.33, 22.876], [1.069, 5.854, 22.681], [2.943, 8.986, 18.205], [0.054, 6.806, 20.563], [7.159, 2.012, 20.122], [9.312, 4.262, 17.156], [1.678, 6.574, 15.297], [2.828, 8.261, 24.692], [2.099, 1.304, 19.285], [3.912, 1.622, 20.732], [10.114, 1.52, 20.24], [6.328, 5.822, 24.64], [9.852, 4.304, 21.038], [6.328, 8.263, 24.697], [1.633, 5.258, 16.718], [6.333, 9.697, 23.17], [8.086, 0.606, 22.685], [0.837, 3.193, 20.086], [8.166, 0.402, 20.462], [6.326, 4.448, 23.166], [9.324, 0.306, 16.125], [9.825, 3.015, 24.694], [2.828, 0.572, 24.634], [8.079, 7.111, 24.268], [2.826, 3.013, 24.692], [4.216, 7.776, 16.397], [9.671, 9.682, 21.143], [1.08, 8.581, 22.87], [9.824, 5.823, 24.636], [2.831, 9.697, 23.167], [5.158, 3.073, 14.996], [0.299, 8.746, 16.257], [0.183, 4.35, 15.41], [0.436, 10.133, 14.345], [0.26, 10.25, 15.857], [10.097, 5.287, 13.917], [8.378, 10.5, 18.441], [2.815, 8.783, 14.497], [7.921, 8.085, 11.345], [1.317, 0.559, 16.591], [0.787, 6.399, 12.73], [6.865, 0.791, 16.548], [4.597, 3.443, 16.416], [3.931, 2.206, 17.014], [5.285, 8.926, 14.47], [1.425, 6.369, 21.029], [2.534, 7.374, 21.025], [4.55, 0.21, 19.237], [9.496, 7.001, 14.492], [8.15, 5.254, 15.867], [8.227, 4.678, 18.797], [3.644, 7.672, 17.891], [8.191, 0.878, 17.152], [2.747, 6.478, 17.985], [4.034, 8.98, 15.342], [5.74, 3.911, 17.294]]}, "structure_after_r2SCAN": {"cell_angstrom": [10.5, 10.5, 30.0], "elements": "O O Si O O O O Si Si O O Si O O O Si O O Si Si Si O O Si O O O Si O O Si Si O O O O O Si Si O O O Si Si O O Si O O Si O O O O O O O O O Si O Si Si O O O O Si Si O O Si O Hf O Hf O Hf Hf O O Hf Hf O O O O Hf O O O O O O O Hf O Hf O Hf O Hf O O Hf O O Hf O O O Hf O Hf O O O O O Hf O O O Hf O O O O Hf Hf O Hf Hf Hf O O O Hf O O O O O Hf O O O O P Ga O O Ga O O O P O O P O O O O O P P O P O", "tags": "01110100010100111001001000001100110001001010111011101010000110101111011111221112112122221122211211111212211122222222111112111212122112122221122211111111111111111111111111", "positions_angstrom": [[2.293, 9.936, 7.278], [7.76, 0.468, 10.186], [5.377, 8.122, 13.194], [2.867, 5.436, 10.826], [10.026, 10.475, 7.484], [7.697, 8.292, 16.372], [7.614, 9.796, 6.175], [3.198, 8.731, 6.684], [0.568, 2.601, 8.752], [4.199, 1.965, 12.682], [9.346, 1.275, 5.387], [3.813, 1.444, 11.201], [1.461, 1.271, 8.759], [9.196, 4.045, 5.518], [6.402, 3.407, 12.776], [6.664, 5.782, 9.822], [6.326, 7.31, 14.189], [6.15, 9.936, 8.33], [1.002, 10.329, 8.178], [7.665, 3.815, 11.85], [3.392, 6.002, 7.56], [3.493, 7.612, 7.837], [8.512, 4.988, 12.518], [0.441, 7.893, 5.884], [5.853, 1.203, 6.369], [0.282, 7.858, 7.525], [1.754, 5.787, 7.627], [6.083, 5.442, 6.826], [7.788, 6.883, 10.099], [5.015, 0.529, 10.578], [0.398, 6.431, 8.336], [9.341, 2.633, 6.307], [7.206, 4.316, 10.329], [3.598, 2.81, 10.325], [2.081, 8.043, 5.612], [0.166, 2.857, 7.21], [4.703, 9.292, 6.202], [2.939, 4.179, 9.779], [6.062, 10.117, 6.714], [10.09, 9.16, 5.303], [4.176, 4.656, 12.816], [6.029, 2.026, 8.83], [4.128, 5.863, 11.773], [9.2, 10.286, 6.078], [1.009, 9.474, 9.545], [1.402, 3.82, 9.391], [1.145, 10.15, 11.023], [9.614, 5.577, 7.74], [10.286, 0.504, 11.263], [4.894, 3.302, 13.289], [9.69, 2.324, 9.537], [6.267, 6.156, 8.269], [4.124, 7.244, 12.617], [4.55, 5.86, 6.359], [2.473, 0.526, 11.302], [10.116, 6.56, 5.372], [7.469, 5.895, 6.053], [5.995, 3.833, 6.83], [8.076, 2.392, 7.287], [6.25, 0.579, 9.525], [6.251, 8.79, 12.017], [9.087, 5.544, 6.163], [9.051, 1.392, 10.695], [3.85, 4.76, 8.53], [1.256, 8.71, 11.854], [9.416, 8.408, 11.57], [5.38, 6.035, 10.774], [0.212, 7.463, 11.344], [6.465, 2.39, 7.312], [8.497, 2.424, 11.782], [0.407, 6.702, 9.925], [7.617, 7.221, 15.199], [5.539, 10.302, 20.677], [5.598, 4.228, 19.018], [3.77, 1.365, 22.332], [7.262, 2.627, 23.911], [0.101, 4.342, 17.991], [0.118, 11.136, 19.986], [2.408, 0.897, 17.334], [5.508, 3.778, 24.34], [3.761, 3.762, 19.424], [9.115, 8.389, 17.863], [9.009, 5.213, 22.809], [8.15, 2.797, 16.99], [3.77, 6.615, 22.327], [9.016, 1.336, 24.286], [0.259, 1.37, 22.328], [3.764, 7.874, 23.909], [3.626, 10.691, 15.794], [-0.27, 9.955, 18.53], [9.018, 9.028, 24.338], [7.266, 9.343, 22.525], [3.767, 9.342, 22.52], [2.814, 4.688, 15.815], [7.659, 8.037, 19.173], [3.763, 2.627, 23.912], [5.8, 5.521, 20.541], [3.729, 9.498, 20.121], [1.615, 3.072, 20.94], [7.609, 6.39, 20.162], [4.216, 8.187, 18.631], [0.26, 2.628, 23.91], [9.819, 6.614, 17.28], [0.259, 4.094, 22.519], [0.262, 7.878, 23.905], [2.083, 10.61, 20.737], [1.372, 5.614, 20.486], [0.402, 8.342, 14.078], [5.519, 1.337, 24.283], [3.762, 4.089, 22.517], [2.012, 6.585, 24.271], [9.015, 10.465, 22.812], [7.258, 6.62, 22.328], [2.011, 5.208, 22.806], [7.26, 4.093, 22.521], [0.254, 6.618, 22.325], [2.227, 9.293, 17.686], [-0.409, 7.452, 19.967], [6.269, 2.591, 19.79], [8.725, 4.733, 16.989], [1.15, 6.978, 15.178], [2.013, 9.025, 24.337], [1.446, 1.818, 18.84], [3.135, 2.17, 20.271], [9.357, 2.268, 19.901], [5.513, 6.585, 24.284], [9.097, 5.099, 20.725], [5.513, 9.027, 24.342], [1.105, 5.61, 16.539], [5.518, 10.46, 22.814], [7.27, 1.37, 22.33], [0.069, 3.858, 19.944], [7.274, 0.951, 20.102], [5.511, 5.212, 22.811], [8.739, 0.671, 15.861], [9.01, 3.779, 24.338], [2.013, 1.336, 24.279], [7.264, 7.875, 23.913], [2.011, 3.777, 24.336], [3.81, 8.187, 16.089], [8.879, 10.406, 20.775], [0.265, 9.345, 22.515], [9.009, 6.586, 24.281], [2.016, 10.461, 22.812], [4.698, 3.281, 14.884], [-0.241, 9.156, 16.006], [-0.344, 4.702, 15.298], [-0.235, 10.418, 14.011], [-0.353, 10.628, 15.516], [9.613, 5.587, 13.798], [7.632, 11.108, 18.127], [2.269, 9.205, 14.317], [7.712, 8.104, 11.35], [0.731, 1.001, 16.118], [0.376, 6.538, 12.661], [6.317, 1.288, 16.056], [3.975, 3.769, 16.167], [3.374, 2.558, 16.856], [4.725, 9.344, 14.054], [0.826, 7.034, 20.698], [1.962, 8.021, 20.72], [3.756, 0.594, 18.926], [8.966, 7.352, 14.212], [7.632, 5.666, 15.635], [7.464, 5.186, 18.516], [3.132, 8.081, 17.544], [7.583, 1.376, 16.77], [2.412, 6.77, 17.676], [3.557, 9.406, 15.053], [5.035, 4.436, 17.027]]}, "run_times": ["melt and quench of 2 cells with the learned potential PET-MAD, 64 runs (170 atoms): 2,056 to 5,456 s each on 4 vCPUs (AMD EPYC, Intel Xeon).", "r²SCAN relaxation, 127 runs (170 atoms): 117 to 1,226 s each on 16 vCPUs (AMD EPYC, Intel Xeon).", "HSE06 single point, 4 runs (170 atoms): 515 to 1,251 s each on 16 vCPUs (AMD EPYC, Intel Xeon)."]}